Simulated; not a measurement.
{"formula": "MgTa4Ir5", "space_group": "P4/mmm", "property": "orbital make-up of the electronic states", "method": {"name": "r²SCAN, with Löwdin's projections of the states", "program": "our DFT code", "known_error": "In our tests on 61 crystals, our DFT code and VASP agreed within 0.05 eV on a centre and 1 point on a share nine times in ten, but another choice of orbitals often changes a share by 10 to 60% of itself, and typically moves a centre by 0.1 eV, or by 0.3 for an early metal's d and 0.7 for a metal's p."}, "notes": ["Our DFT code projects the states on free atoms' orbitals, made orthogonal by Löwdin's method, and our own script averages over energy, so counts and shares are approximate.", "A shell's centre is the mean energy of the middle 80% of its filled states, over all its element's atoms, and its marks are the means around their 10% and 90% points. Its count includes its share of the bonds, so a formally empty shell has one too.", "Energies are from the Fermi level, and states are counted down to −12 eV, or −17 for Ta 5d. A shell may have gaps between its marks, so its centre is a mean and needn't be a level. Weight in a distant band can pull a mark far out, and the centre too.", "Densities of states are of both spins, and are converged to about 5%, except beside narrow peaks and in dips. Those at the Fermi level are averaged over about 0.1 eV, so beside a steep edge they take in its tail.", "The rest of the states lies in shells that aren't named, such as most elements' outer s, or in no orbital, as between the atoms. Most metals' empty p shells aren't projected on, so their neighbours' counts and shares take in part of that weight.", "These states are calculated without spin–orbit coupling, which would split Ir 5d and Ta 5d."], "structure": {"cell": {"a": 2.914, "c": 18.505}, "sites": [["Mg", "1a", 0, 0, 0], ["Ta", "2g", 0, 0, 0.1919], ["Ta", "2g", 0, 0, 0.3977], ["Ir", "1d", 0.5, 0.5, 0.5], ["Ir", "2h", 0.5, 0.5, 0.098], ["Ir", "2h", 0.5, 0.5, 0.2951]], "relaxed_in": "r²SCAN", "starting_structure": "a calculated one from the Alexandria database"}, "values": {"filled_shells": {"Ta 5d": {"electrons_per_atom": 3.9, "centre_eV": -3.16, "lower_mark_eV": -5.9, "upper_mark_eV": -0.4}, "Ir 5d": {"electrons_per_atom": 8.0, "centre_eV": -3.36, "lower_mark_eV": -5.5, "upper_mark_eV": -1.3}}, "states_at_the_fermi_level_per_eV_per_atom": 0.75, "mean_states_per_eV_per_atom_in_ranges_from_the_fermi_level": {"−1.5 to 0 eV": 0.71, "−0.3 to 0 eV": 0.68, "0 to 0.3 eV": 0.7, "0 to 1.5 eV": 0.52}, "shares_at_the_fermi_level_percent": {"Ta 5d": 57, "Ir 5d": 30, "the rest": 13}, "states_at_the_fermi_level_per_eV_per_atom_of_its_element": {"Ta 5d": 1.07, "Ir 5d": 0.46}}, "ground_state": {"method": "r²SCAN", "program": "our DFT code", "energy_above_hull_meV_per_atom": 45, "magnetic_order": "none"}, "notes_on_the_results": {"notes": ["Within 1.5 eV of the Fermi level the density of states, per eV and atom and averaged over about 0.1 eV, is highest (0.77) at +0.05 eV. Within 1.5 eV of the Fermi level it is lowest (0.38) at +0.95 eV."]}, "run_times": {"this_property": ["Our DFT code, r²SCAN single point with density of states (10 atoms, 432 k-points, 1,936-point k-mesh for the density of states): 23 s on 16 vCPUs (AMD EPYC)."]}}